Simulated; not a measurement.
{"material": "amorphous SiO₂/largely crystalline HfO₂ with an oxide layer of 50% Ac and 50% Sn", "family": "dipole layers between amorphous silica and largely crystalline hafnia", "design": {"dopant": "Ac", "codopant": "Sn", "share": 50}, "added_cations_1e14_per_cm2": {"Ac": 3.63, "Sn": 3.63}, "method": "Learned potentials made this structure. NEP89 quenched the two films, and PET-MAD relaxed them, and then, with every mass set to 25 u, melted the middle of the stack at 5000 K, held it at 3200 K for 4.5 ps, cooled it to 1400 K in 9 ps and then to 100 K, and relaxed it. r²SCAN at 500 eV (PAW, Γ point, dipole correction) then relaxed it for up to 12 steps, towards 0.12 eV/Å. Atoms tagged 0 stayed where the potentials put them, and those tagged 2 moved as one body. The undoped stacks' and crystalline oxides' values were calculated beforehand in the DFT code, with the same PAW files. A threshold shift is the vacuum step of a blank, which is the same stack with a layer of HfO₂, less this stack's.", "check_against_measurements": "This method missed its check: for six elements, differences between mean shifts were 0.32 V off, where 0.25 was allowed and predicting no change gives 0.44. That supports a large change's direction, and not its size. The other quantities are unchecked. No measured shift was compared for Ac. No measured shift was compared for Sn.", "limits": "There is no silicon channel, gate metal or fixed charge, and the layer was put at the interface by hand. The potentials have no explicit long-range electrostatics. PET-MAD's energies favour large dipoles more than r²SCAN's do, so it probably exaggerates differences between layers. The slab's free faces can set its gap. The melt's height is fixed by an assumed volume for each oxide, which the added thickness mostly repeats.", "note": "This is one small glass. Its step scatters from glass to glass by 0.6 to 1.2 V, depending on the layer, so only the mean of many is a prediction. A state's shares are as the DFT code divides it among the atoms, and another division would give other shares.", "zero_of_the_shifts": "The blank only adds HfO₂ to HfO₂, which should shift nothing, yet its vacuum step lies 0.26 ± 0.05 V from that of the stack with no layer, for an unknown cause. So the zero of these shifts is unsure by about that much, and those from the blank were mostly more negative than the measured ones.", "threshold_shift_of_all_cells_V": {"mean": -0.503, "standard_error": 0.077, "cells": 111, "mean_from_the_stack_with_no_layer": -0.244}, "r2SCAN": {"vacuum_step_hafnia_less_silica_eV": -2.198, "slab_gap_eV": 2.609, "highest_filled_state_shares": {"O": 0.95, "Si": 0.0, "Hf": 0.03, "Sn": 0.01, "Ac": 0.0}, "lowest_empty_state_shares": {"O": 0.52, "Si": 0.01, "Hf": 0.08, "Sn": 0.37, "Ac": 0.01}, "threshold_shift_V": 0.523, "largest_force_left_eV_per_angstrom": 1.312, "dopants": {"Ac": {"effective_coordination_number": 5.11, "oxygen_bond_angstrom": 2.515, "share_of_its_oxygens_on_Si": 0.4, "share_of_its_oxygens_on_Hf": 0.65}, "Sn": {"effective_coordination_number": 4.63, "oxygen_bond_angstrom": 2.015, "share_of_its_oxygens_on_Si": 0.5, "share_of_its_oxygens_on_Hf": 0.39}}, "Si_O_Si_bridges": 39, "oxygens_on_one_Si": 18, "O_O_bonds": 0}, "structure_from_the_learned_potentials": {"cell_angstrom": [10.5, 10.5, 30.0], "elements": "O O O Si O O O Si Si Si O O O O Si O O O O O O O O O O Si Si O O O Si Si O Si O O Si O O O Si Si Si O Si O O Si O O O O O O O O Si O Si O O Si Si O Si O Si Si O Si O O O Hf O O Hf O O Hf O O O Hf O O Hf Hf Hf O O Hf Hf O O O Hf Hf O O O O O O O Hf O Hf Hf Hf O O O O O O O Hf O O Hf O O Hf O Hf O O O Hf Hf O Hf O O O O O O O O Hf Hf O O O O Sn O O Sn O O Sn Ac Sn O O Ac O O O O Ac O Ac", "tags": "1001110110101101100000101001101011100010000010100111001000101100001101112212211111121222211122112122221221111212122211112211211111112121122221211111111111111111111111", "positions_angstrom": [[5.97, 0.972, 11.266], [8.244, 7.063, 5.407], [1.873, 1.411, 7.226], [2.114, 6.641, 11.897], [3.176, 5.657, 12.656], [2.329, 6.166, 10.365], [1.326, 9.439, 7.495], [7.525, 5.705, 11.496], [9.785, 2.66, 9.831], [7.905, 9.722, 8.702], [8.642, 4.643, 12.042], [9.821, 8.393, 6.685], [6.852, 9.463, 12.702], [7.412, 2.56, 12.656], [4.308, 3.884, 6.615], [2.468, 8.202, 12.03], [3.602, 3.674, 10.881], [9.495, 9.501, 9.032], [7.973, 9.884, 5.492], [5.726, 4.216, 5.892], [7.394, 2.097, 5.759], [3.8, 10.243, 7.72], [4.665, 4.158, 14.04], [7.485, 3.846, 7.808], [7.558, 5.803, 9.86], [7.238, 3.66, 6.196], [0.405, 1.994, 6.975], [0.504, 2.438, 10.811], [8.03, 7.012, 12.388], [1.698, 5.361, 7.962], [1.19, 9.225, 14.886], [2.68, 9.256, 8.343], [0.631, 6.239, 12.388], [3.119, 9.555, 11.409], [8.388, 1.956, 10.364], [7.784, 0.582, 7.822], [1.443, 4.853, 6.432], [3.001, 4.612, 5.921], [0.439, 8.711, 16.204], [8.394, 4.509, 5.417], [8.338, 4.94, 8.666], [3.43, 1.327, 7.616], [1.965, 6.646, 8.901], [0.536, 7.417, 8.958], [6.146, 9.878, 11.322], [4.382, 4.26, 8.219], [9.464, 4.217, 9.559], [0.031, 8.687, 8.088], [7.431, 8.528, 7.664], [2.464, 9.72, 9.91], [4.699, 9.188, 11.189], [7.96, 10.236, 19.868], [0.649, 3.451, 6.339], [0.347, 5.81, 5.628], [7.056, 9.534, 10.03], [4.195, 2.248, 6.528], [9.213, 5.822, 5.943], [9.158, 5.789, 7.57], [8.73, 3.522, 13.212], [9.852, 1.128, 6.095], [6.141, 8.172, 18.885], [4.75, 5.452, 13.069], [8.248, 0.815, 6.268], [3.086, 7.684, 8.282], [8.273, 8.459, 6.248], [10.147, 2.132, 8.371], [1.211, 5.435, 16.144], [4.464, 3.314, 9.6], [3.798, 1.894, 9.088], [6.951, 2.215, 11.062], [10.498, 5.772, 15.123], [2.968, 0.315, 12.435], [9.073, 1.187, 22.317], [5.149, 10.024, 23.018], [8.723, 4.997, 19.198], [3.875, 2.881, 24.216], [5.348, 6.344, 22.705], [2.692, 9.37, 20.398], [9.267, 8.196, 21.769], [4.205, 4.453, 19.896], [10.157, 2.884, 13.492], [2.291, 4.386, 19.717], [8.281, 7.411, 14.98], [2.769, 7.907, 23.962], [2.0, 1.083, 18.419], [0.981, 4.557, 22.522], [5.242, 2.811, 22.675], [7.702, 1.144, 23.854], [0.311, 6.553, 22.505], [0.266, 6.204, 20.602], [8.116, 1.256, 15.56], [2.241, 0.712, 20.353], [2.528, 4.56, 23.825], [3.33, 9.862, 24.41], [8.79, 4.016, 22.014], [7.1, 7.0, 21.61], [10.41, 2.755, 22.782], [6.182, 0.916, 20.038], [5.948, 8.293, 23.507], [6.797, 6.132, 24.203], [3.735, 4.464, 22.18], [6.263, 4.53, 22.298], [5.972, 3.472, 16.292], [8.663, 9.665, 23.816], [1.074, 8.502, 23.052], [0.376, 4.601, 19.376], [3.493, 2.067, 15.748], [7.746, 8.242, 20.011], [3.987, 4.25, 16.101], [7.924, 7.766, 23.377], [3.54, 7.872, 18.156], [9.071, 2.814, 24.335], [0.221, 10.422, 20.404], [1.398, 2.89, 24.388], [1.499, 6.316, 24.266], [1.053, 0.898, 22.847], [4.135, 1.026, 19.732], [7.425, 4.166, 20.363], [1.741, 3.903, 15.878], [4.59, 6.32, 20.595], [10.16, 9.994, 22.254], [3.802, 7.934, 22.304], [5.598, 9.582, 20.988], [3.908, 1.375, 17.718], [6.086, 0.201, 24.593], [9.616, 1.408, 19.422], [5.985, 0.888, 18.045], [0.377, 2.559, 20.691], [5.405, 0.975, 14.223], [4.3, 8.202, 19.97], [3.633, 0.31, 14.769], [1.443, 0.363, 14.84], [7.835, 4.458, 23.701], [8.774, 7.95, 18.339], [6.366, 1.083, 22.289], [2.681, 6.147, 15.923], [5.467, 2.916, 20.615], [6.596, 2.897, 24.184], [9.227, 6.19, 23.713], [3.752, 1.085, 22.34], [3.954, 6.172, 24.224], [4.036, 7.754, 16.29], [2.628, 1.28, 23.986], [3.986, 10.141, 16.604], [5.103, 5.976, 16.517], [6.119, 4.887, 19.038], [9.709, 0.274, 17.756], [0.367, 8.633, 18.269], [5.988, 5.367, 11.968], [3.98, 3.47, 17.986], [6.644, 2.373, 14.81], [6.047, 3.204, 10.137], [5.856, 8.605, 15.589], [6.704, 7.937, 13.888], [10.497, 1.998, 16.031], [9.841, 7.006, 13.718], [0.637, 5.623, 17.646], [2.782, 8.745, 14.826], [2.079, 2.755, 12.325], [7.818, 2.291, 19.814], [0.232, 8.76, 13.659], [5.075, 6.852, 13.824], [8.017, 3.976, 14.617], [7.495, 9.85, 16.96], [10.12, 2.944, 18.196], [7.37, 5.422, 17.062]]}, "structure_after_r2SCAN": {"cell_angstrom": [10.5, 10.5, 30.0], "elements": "O O O Si O O O Si Si Si O O O O Si O O O O O O O O O O Si Si O O O Si Si O Si O O Si O O O Si Si Si O Si O O Si O O O O O O O O Si O Si O O Si Si O Si O Si Si O Si O O O Hf O O Hf O O Hf O O O Hf O O Hf Hf Hf O O Hf Hf O O O Hf Hf O O O O O O O Hf O Hf Hf Hf O O O O O O O Hf O O Hf O O Hf O Hf O O O Hf Hf O Hf O O O O O O O O Hf Hf O O O O Sn O O Sn O O Sn Ac Sn O O Ac O O O O Ac O Ac", "tags": "1001110110101101100000101001101011100010000010100111001000101100001101112212211111121222211122112122221221111212122211112211211111112121122221211111111111111111111111", "positions_angstrom": [[5.891, 0.989, 11.188], [8.244, 7.063, 5.407], [1.873, 1.411, 7.226], [1.912, 6.689, 11.862], [2.854, 5.59, 12.662], [2.287, 6.176, 10.374], [1.326, 9.439, 7.495], [7.34, 5.778, 11.352], [9.759, 2.644, 9.827], [7.905, 9.722, 8.702], [8.459, 4.78, 12.0], [9.821, 8.393, 6.685], [6.849, 9.565, 12.677], [7.24, 2.646, 12.561], [4.308, 3.884, 6.615], [2.371, 8.214, 12.021], [3.626, 3.722, 10.912], [9.495, 9.501, 9.032], [7.973, 9.884, 5.492], [5.726, 4.216, 5.892], [7.394, 2.097, 5.759], [3.8, 10.243, 7.72], [4.553, 4.083, 13.746], [7.485, 3.846, 7.808], [7.499, 5.858, 9.743], [7.238, 3.66, 6.196], [0.405, 1.994, 6.975], [0.466, 2.419, 10.816], [7.771, 7.117, 12.228], [1.698, 5.361, 7.962], [0.939, 9.295, 15.03], [2.68, 9.256, 8.343], [0.363, 6.503, 12.238], [3.084, 9.533, 11.404], [8.356, 1.934, 10.355], [7.784, 0.582, 7.822], [1.443, 4.853, 6.432], [3.001, 4.612, 5.921], [0.511, 8.819, 16.516], [8.394, 4.509, 5.417], [8.338, 4.94, 8.666], [3.43, 1.327, 7.616], [1.965, 6.646, 8.901], [0.536, 7.417, 8.958], [6.11, 9.905, 11.288], [4.382, 4.26, 8.219], [9.417, 4.21, 9.607], [0.031, 8.687, 8.088], [7.431, 8.528, 7.664], [2.464, 9.728, 9.909], [4.675, 9.155, 11.251], [7.433, 10.547, 19.581], [0.649, 3.451, 6.339], [0.347, 5.81, 5.628], [7.016, 9.537, 10.009], [4.195, 2.248, 6.528], [9.213, 5.822, 5.943], [9.158, 5.789, 7.57], [8.522, 3.636, 13.133], [9.852, 1.128, 6.095], [5.696, 8.413, 18.496], [4.518, 5.391, 12.76], [8.248, 0.815, 6.268], [3.086, 7.684, 8.282], [8.273, 8.459, 6.248], [10.147, 2.132, 8.371], [0.932, 5.481, 15.818], [4.43, 3.327, 9.594], [3.798, 1.894, 9.088], [6.893, 2.213, 10.964], [10.162, 5.834, 14.887], [2.924, 0.264, 12.463], [8.525, 1.432, 21.991], [4.601, 10.269, 22.692], [8.312, 5.283, 18.98], [3.327, 3.126, 23.889], [4.8, 6.589, 22.379], [1.877, 9.561, 19.526], [8.737, 8.442, 21.442], [3.706, 4.687, 19.546], [9.929, 2.984, 13.417], [1.798, 4.37, 19.461], [7.885, 7.431, 14.844], [2.221, 8.152, 23.636], [1.478, 1.449, 18.032], [0.433, 4.802, 22.196], [4.694, 3.056, 22.349], [7.154, 1.389, 23.527], [-0.237, 6.798, 22.179], [-0.051, 6.505, 20.261], [7.803, 1.492, 15.414], [1.632, 1.072, 19.898], [1.98, 4.805, 23.499], [2.782, 10.107, 24.084], [8.295, 4.272, 21.707], [6.587, 7.219, 21.281], [9.862, 3.0, 22.456], [5.648, 1.163, 19.762], [5.4, 8.538, 23.181], [6.249, 6.377, 23.876], [3.187, 4.709, 21.854], [5.715, 4.775, 21.972], [5.64, 3.573, 16.093], [8.115, 9.91, 23.49], [0.526, 8.747, 22.726], [-0.051, 4.864, 19.124], [3.238, 2.122, 15.417], [7.197, 8.545, 19.755], [3.704, 4.356, 15.778], [7.376, 8.011, 23.051], [3.094, 7.697, 17.936], [8.523, 3.059, 24.009], [-0.332, 10.536, 20.007], [0.85, 3.135, 24.061], [0.951, 6.56, 23.94], [0.505, 1.143, 22.521], [3.577, 1.032, 19.425], [6.923, 4.502, 20.062], [1.493, 3.986, 15.461], [4.077, 6.577, 20.283], [9.612, 10.239, 21.928], [3.254, 8.179, 21.978], [5.128, 9.75, 20.666], [3.495, 1.547, 17.396], [5.538, 0.446, 24.267], [9.013, 1.722, 19.151], [5.531, 1.216, 17.787], [-0.063, 2.592, 20.385], [5.288, 0.902, 14.257], [3.77, 8.407, 19.587], [3.448, 0.258, 14.596], [1.206, 0.398, 14.871], [7.287, 4.703, 23.374], [8.679, 8.349, 18.402], [5.818, 1.328, 21.962], [2.374, 6.222, 15.624], [4.823, 3.117, 20.282], [6.048, 3.142, 23.857], [8.679, 6.435, 23.387], [3.204, 1.33, 22.013], [3.406, 6.417, 23.898], [3.692, 7.764, 16.093], [2.08, 1.525, 23.66], [3.632, 10.217, 16.542], [4.813, 6.069, 16.165], [5.639, 5.13, 18.74], [9.365, 0.405, 17.569], [-0.084, 9.29, 18.273], [5.795, 5.397, 11.71], [3.532, 3.668, 17.665], [6.311, 2.536, 14.573], [6.029, 3.218, 10.051], [5.349, 8.759, 15.222], [6.358, 7.962, 13.683], [10.22, 2.155, 15.807], [9.482, 7.098, 13.544], [0.392, 5.654, 17.332], [2.467, 8.761, 14.706], [1.966, 2.861, 12.398], [7.252, 2.594, 19.586], [-0.202, 8.831, 13.984], [4.804, 6.815, 13.505], [7.743, 4.11, 14.492], [6.918, 10.12, 16.589], [9.538, 3.188, 17.958], [7.11, 5.51, 16.712]]}, "run_times": ["melt and quench of 2 cells with the learned potential PET-MAD, 64 runs (166 atoms): 2,729 to 7,114 s each on 4 vCPUs (AMD EPYC, Intel Xeon).", "r²SCAN relaxation, 127 runs (166 atoms): 375 to 3,554 s each on 16 vCPUs (AMD EPYC, Intel Xeon).", "HSE06 single point, 3 runs (166 atoms): 745 to 1,917 s each on 16 vCPUs (AMD EPYC, Intel Xeon)."]}